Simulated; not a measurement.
{"title": "Selective deposition: binding and first reactions of Ge₂H₆ [digermane] on amorphous HfO₂ with 6.7 OH per nm²", "notation": "A star marks what is bound to the surface. GeH₃ is germyl.", "series": [{"series": "Selective deposition: Ge₂H₆ [digermane] on each surface", "what_changes": "the surface"}, {"series": "Selective deposition: each precursor on amorphous HfO₂ with 6.7 OH per nm²", "what_changes": "the precursor"}], "method": {"slab": "The slab was cut from a glass that the learned potential PET-MAD-S 1.6 quenched from the melt, and that r²SCAN+rVV10 relaxed to zero stress. Its lower part is held, and carries three split water molecules. That potential placed the water, and annealed the slab, and r²SCAN+rVV10 then chose among several forms. For this record DFT relaxed all but the 49 held atoms of the slab's 105 (Hf₂₈H₁₄O₆₃), in a periodic cell of 11.05 by 10.82 Å at 92° (1.19 nm²) that is 32.5 Å high.", "dft": "Plane-wave PAW DFT, with a cutoff of 540 eV (around which the plane waves fade out), the Γ point alone, Gaussian smearing of 0.01 eV and a dipole correction. Each gas is one molecule in a box, at the same cutoff. Structures were converged on r²SCAN+rVV10's own forces, to 0.03 eV/Å unless a doubt says otherwise, by our optimiser, in which a learned potential only chooses the next point. Each energy is then a single point with a search for lower electronic states, magnetic ones included. The values in HSE06-D3(BJ), optB88-vdW, rev-vdW-DF2 and ωB97M-V are such single points on r²SCAN+rVV10's structures, and not those methods' own minima or saddles.", "search_for_poses": "Poses of the whole molecule were proposed by the learned potential PET-MAD-S 1.6.0 and another learned potential, from 240 starts and by brief heating. DFT relaxed 6 of the lowest. The bound state is the lowest that stayed whole, of those and of the reactions' own starts, and a lower one may exist.", "search_for_reactions": "The sorts of reaction were chosen by rule, from the molecule's groups and the face's sites. Each was searched with the potential PET-MAD (PET-MAD-S 1.6, learned from r²SCAN without spin), with D3(BJ) added, from many docked starts at a few sites of each kind and from the lowest poses, by climbing from half-made bonds and by driving them. A second search with a learned potential proposed further paths. DFT followed the likeliest paths of the likeliest sorts, going by their tops and by how firmly their products are held. A product is its own path's, and a lower one may lie at another site. A saddle has a negative curvature in DFT, and was followed down on both sides. No barrier was searched for between the gas, the bound state and a path's own start. A lower path, or another reaction altogether, may exist.", "warnings": "The optimiser's points go through the program's interface for dynamics, which can warn of a trajectory's energy whenever the search jumps to an unrelated structure. A real change of electronic state at a given structure shows against its single point, and is then listed as a doubt.", "states": "All of these are r²SCAN+rVV10's, unless a key names another method. An atom's number is its place in the cell, and a bonded neighbour is any atom within about 1.3 times the sum of the covalent radii, which at a saddle can be a mere contact. Energies count from the surface before the step, with any arriving gas far away. An imaginary wavenumber is from DFT's curvature along a direction that the optimiser's model gave, so its size is a lower limit. A slab's gap and edges are those of the whole thin slab at its k-points, surface states and underside included, so they aren't the material's own. Where a molecule has no bound empty level, its LUMO is a state of its box. The dipole is the whole cell's, and is positive where its positive end is on top. Lists of vibrations hold the other atoms still, and so can give a smaller imaginary one. Positions are those of the molecule and the atoms that hold it, with the vacuum along +z."}, "known_errors": ["This method's transition states missed our check against measurements: r²SCAN+rVV10 put 18 of 19, mostly of small molecules on silicon and metals, lower against the gas than experiments do, and was off by 0.38 eV on average (76% of their mean size, or 3.7 decades in a rate at 250 °C), and rev-vdW-DF2 by 0.30 eV (59%). A second check judged r²SCAN+rVV10's mean errors by pass marks that we fixed beforehand. Its measurements are mostly of small molecules, and its desorptions mostly of weakly bound ones, near 200 K. The 55 free-energy barriers to desorption from metals were 22% off, mostly too high, which passes, but is no better than guessing one value for all (rev-vdW-DF2 was 30% off, mostly too low, and misses). Without Au and Ag r²SCAN+rVV10's error is 32%, which would miss. The 31 on bare oxides and graphite were 18% off, which passes (rev-vdW-DF2 was 29% off, and misses). The 20 prefactors of desorption were 1.5 decades off, mostly too high, which only just passes, but is no better than guessing one value for all. The 16 free-energy barriers to a first reaction on metals were 26% off, mostly too low, which misses (rev-vdW-DF2 was 26% off, mostly too low, and misses). The 14 free-energy barriers to a layer's decomposition on metals were 51% off, mostly too high, which misses, and is no better than guessing one value for all (rev-vdW-DF2 was 50% off, and misses). The worst was four times too high, in a perfect layer that left its fragments no free site, and 3 more layers gave no value. The 10 chances that a precursor reacts at a collision were 4.2 decades off, too high in 8, which misses, and is no better than guessing one value for all (rev-vdW-DF2 was 4.0 decades off, too high in 8, and misses). About half of those references are our estimates from the dose that saturates a face, whereas the calculation is for its best site. The 12 chances that H₂ or CH₄ reacts at a collision with a metal were 1.6 decades off, too high in 12, which passes (rev-vdW-DF2 was 1.0 decades off, too high in 10, and passes). The 43 full layers' densities were 27% off, which misses. On metals the outcome was right for 42 of 43 molecules that react on heating, and 18 of 27 that leave whole, which misses. Another 5 of its slowest cases hadn't ended. No rate was checked for a precursor of Mo, Ru or Hf, on a native oxide, or for any precursor on a layer.", "In r²SCAN+rVV10, 39 bound states moved by 0.02 eV on average (1% of the binding), and by 0.2 eV at most. The tops of 34 fastest reactions moved by 0.11 eV (11% of the barrier): four were lower by 0.1 to 0.5 eV, and three were higher, the worst by 0.8 and 1.2 eV. Once a slower reaction's top fell by 0.5 eV, which made it the fastest. Both searches share their potentials and their rules for sites, so they can miss the same path.", "Outside the rates, energies are electronic ones, extrapolated to no smearing, with no zero-point, thermal or entropy terms and no spin–orbit coupling. They hold for this slab and coverage, and the slab's size wasn't varied for this case.", "The face is one ideal slab, without steps, defects or impurities other than any that its description names, and it carries one such molecule in each cell.", "These are calculated steps on ideal slabs, and no forecast of whether or where a film grows, even where the methods agree. A rule that we built on such steps called 22 of 50 published cases of selective deposition rightly (44%), where always saying “no selectivity” gets 25."], "doubts": ["This is one patch of 1.2 nm² of one glass, whose sites differ from each other and from other patches'."], "binding": {"value": {"quantity": "adsorption energy, which is negative where it binds. With its sign turned it's the barrier to desorption, if none lies in the way of adsorption", "eV": {"r²SCAN+rVV10": -0.62, "HSE06-D3(BJ)": -0.82, "optB88-vdW": -0.69, "rev-vdW-DF2": -0.5, "ωB97M-V": -0.68}, "agreement": "The slab's 5 methods with dispersion agree on the sign, and span 0.32 eV, or 52% of r²SCAN+rVV10's value."}, "relaxed_poses_above_the_lowest_in_r²SCAN+rVV10_eV": "0.00, 0.00, 0.00, 0.02, 0.07, 0.07. These are the relaxations' own energies, before any search for a lower magnetic state.", "held_by": "no bond or hydrogen bond, going by distances", "shortest_distances_Å": {"its H to the face's Hf": 2.53}, "states": {"the surface alone": {"bonded_neighbours_Å": {"Hf71": "O100 2.00, O56 2.04, O80 2.06, O70 2.12, O67 2.20, O61 2.25", "Hf73": "O59 1.95, O63 2.05, O76 2.08, O77 2.09, O66 2.20, O67 2.23"}, "bader_charges_e": {"Hf71": 2.71, "Hf73": 2.67}, "gap_eV": {"r²SCAN+rVV10": 4.29, "HSE06-D3(BJ)": 5.31}, "band_edges_from_the_vacuum_eV": {"r²SCAN+rVV10": {"highest_filled": -5.69, "lowest_empty": -1.4}, "HSE06-D3(BJ)": {"highest_filled": -6.39, "lowest_empty": -1.07}}, "dipole_e_Å": 0.45}, "the free molecule": {"bonded_neighbours_Å": {"Ge106": "H107 1.52, H108 1.52, H109 1.52, Ge110 2.40", "H109": "Ge106 1.52", "H113": "Ge110 1.52"}, "bader_charges_e": {"Ge106": 0.97, "H109": -0.32, "H113": -0.32}, "homo_lumo_gap_eV": {"r²SCAN+rVV10": 6.99, "HSE06-D3(BJ)": 7.17}}, "the bound molecule": {"bonded_neighbours_Å": {"Hf71": "O100 2.01, O56 2.03, O80 2.06, O70 2.12, O67 2.20, O61 2.26", "Hf73": "O59 1.96, O63 2.06, O76 2.08, O77 2.10, O66 2.20, O67 2.23", "Ge106": "H109 1.52, H107 1.52, H108 1.53, Ge110 2.40", "H109": "Ge106 1.52", "H113": "Ge110 1.53"}, "bader_charges_e": {"Hf71": 2.71, "Hf73": 2.67, "Ge106": 0.98, "H109": -0.32, "H113": -0.36, "sum over the atoms from the gas": 0.02}, "gap_eV": {"r²SCAN+rVV10": 4.28, "HSE06-D3(BJ)": 5.27}, "dipole_e_Å": 0.5}}, "vibrations": {"method": "r²SCAN+rVV10, harmonic, with imaginary wavenumbers written as negative", "moving_atoms": "H6Ge2", "zero_point_energy_less_the_reactants_eV": 0.02, "wavenumbers_per_cm": [2179, 2173, 2150, 2143, 2130, 2089, 890, 881, 868, 863, 822, 727, 582, 540, 391, 346, 265, 157, 102, 58, 56, 41, 30, 28]}, "positions_Å": "O56 6.74 6.88 13.47; O59 6.99 -0.36 13.50; O61 8.28 4.69 14.81; O63 8.86 1.72 14.25; O66 6.56 1.86 15.10; O67 8.24 -2.06 14.84; O70 5.88 5.31 15.84; Hf71 7.41 6.69 15.38; Hf73 7.91 0.13 15.16; O76 9.93 -0.30 15.40; O77 6.49 -0.17 16.67; O80 9.46 6.84 15.62; O100 6.60 7.67 16.93; Ge106 8.64 4.34 18.76; H107 9.68 5.02 19.64; H108 7.43 4.00 19.64; H109 8.17 5.31 17.69; Ge110 9.51 2.29 17.85; H111 10.13 1.44 18.94; H112 10.55 2.56 16.77; H113 8.35 1.51 17.24"}, "reactions": [{"sort": "exchange of its GeH₃ with the face's O–H", "equation": "O–H* + Ge₂H₆ → O–GeH₃* + GeH₄", "outcome": "All the structures that it had calculated, on any proposed path, were then linked to their near neighbours. The top that is given is the highest structure on the lowest such chain from the whole molecule to a product of this sort, perhaps at another site. That product lies at about -0.4 eV in r²SCAN+rVV10, but the products that are given are the first search's. Any doubts or notes on a saddle or a path are the first search's.", "doubts": ["Its top is the highest structure on the lowest way through all that DFT's search calculated, and may be no true saddle.", "Some of these results are doubtful; see the notes after them."], "values": [{"quantity": "barrier, from the bound molecule to the approximate top", "eV": {"r²SCAN+rVV10": 1.06, "HSE06-D3(BJ)": 1.07, "optB88-vdW": 1.02, "rev-vdW-DF2": 0.99, "ωB97M-V": 1.1}, "agreement": "The slab's 5 methods with dispersion span 0.11 eV, or 10% of r²SCAN+rVV10's value."}, {"quantity": "energy of the approximate top, from the reactants apart", "eV": {"r²SCAN+rVV10": 0.43, "HSE06-D3(BJ)": 0.24, "optB88-vdW": 0.33, "rev-vdW-DF2": 0.49, "ωB97M-V": 0.41}, "agreement": "The slab's 5 methods with dispersion agree on the sign, and span 0.25 eV, or 58% of r²SCAN+rVV10's value."}, {"quantity": "reaction energy with all the products on the surface, from the reactants apart", "eV": {"r²SCAN+rVV10": -0.43, "HSE06-D3(BJ)": -0.56, "optB88-vdW": -0.48, "rev-vdW-DF2": -0.26, "ωB97M-V": -0.5}, "agreement": "The slab's 5 methods with dispersion agree on the sign, and span 0.30 eV, or 70% of r²SCAN+rVV10's value."}, {"quantity": "reaction energy with the by-product in the gas, from the reactants apart", "eV": {"r²SCAN+rVV10": 0.0, "HSE06-D3(BJ)": 0.0, "optB88-vdW": 0.0, "rev-vdW-DF2": 0.09, "ωB97M-V": 0.0}, "agreement": "The slab's 5 methods with dispersion span 0.09 eV."}, {"quantity": "desorption energy of the by-product, which includes the surface's relaxation afterwards, with no barrier searched for", "eV": {"r²SCAN+rVV10": 0.43, "HSE06-D3(BJ)": 0.56, "optB88-vdW": 0.48, "rev-vdW-DF2": 0.34, "ωB97M-V": 0.5}, "agreement": "The slab's 5 methods with dispersion agree on the sign, and span 0.22 eV, or 51% of r²SCAN+rVV10's value."}], "notes": ["Where two minima follow each other on the path, the saddle between them wasn't located. They can differ in conformation or in bonding."], "states": [{"state": "the approximate top", "lengths_Å": {"H104–Ge110": 5.02, "Ge106–O100": 1.9, "O103–H104": 0.96, "Ge106–Ge110": 3.34, "H101–O103": 1.65, "O100–H101": 1.01}, "bonded_neighbours_Å": {"O100": "H101 1.01, Ge106 1.90, Hf71 2.15", "H101": "O100 1.01", "O103": "H104 0.96, Hf55 2.06", "H104": "O103 0.96", "Ge106": "H109 1.50, H107 1.51, H108 1.52, O100 1.90", "Ge110": "H111 1.58, H112 1.60, H113 1.64"}, "bader_charges_e": {"O100": -1.33, "H101": 0.65, "O103": -1.26, "H104": 0.57, "Ge106": 1.57, "Ge110": 0.66}, "gap_eV": {"r²SCAN+rVV10": 3.15, "HSE06-D3(BJ)": 3.82}, "dipole_e_Å": 0.22}, {"state": "the path's end", "is": "a minimum", "energy_eV": -0.43, "lengths_Å": {"H104–Ge110": 1.52, "Ge106–O100": 1.77, "O103–H104": 3.35, "Ge106–Ge110": 5.36, "H101–O103": 0.97, "O100–H101": 2.02}, "bonded_neighbours_Å": {"O100": "Ge106 1.77, Hf71 2.01", "H101": "O103 0.97", "O103": "H101 0.97, Hf55 1.97", "H104": "Ge110 1.52", "Ge106": "H107 1.53, H109 1.53, H108 1.53, O100 1.77", "Ge110": "H104 1.52, H113 1.52, H112 1.52, H111 1.53"}, "bader_charges_e": {"O100": -1.31, "H101": 0.6, "O103": -1.27, "H104": -0.3, "Ge106": 1.66, "Ge110": 1.34}, "gap_eV": {"r²SCAN+rVV10": 4.3, "HSE06-D3(BJ)": 5.33}, "dipole_e_Å": 0.36}, {"state": "the surface after the step", "is": "a minimum", "lengths_Å": {"Ge106–O100": 1.77, "H101–O103": 0.97, "O100–H101": 1.98}, "bonded_neighbours_Å": {"O100": "Ge106 1.77, Hf71 2.01", "H101": "O103 0.97", "O103": "H101 0.97, Hf55 1.97", "Ge106": "H107 1.53, H109 1.53, H108 1.53, O100 1.77"}, "bader_charges_e": {"O100": -1.31, "H101": 0.61, "O103": -1.27, "Ge106": 1.66}, "gap_eV": {"r²SCAN+rVV10": 4.31, "HSE06-D3(BJ)": 5.35}, "band_edges_from_the_vacuum_eV": {"r²SCAN+rVV10": {"highest_filled": -5.91, "lowest_empty": -1.6}, "HSE06-D3(BJ)": {"highest_filled": -6.61, "lowest_empty": -1.26}}, "dipole_e_Å": 0.33}], "vibrations_at_its_top": {"method": "r²SCAN+rVV10, harmonic, with imaginary wavenumbers written as negative", "moving_atoms": "H7Ge2O", "zero_point_energy_less_the_reactants_eV": 0.01, "wavenumbers_per_cm": [2881, 2260, 2211, 2177, 1880, 1804, 1787, 1275, 946, 942, 882, 877, 838, 829, 752, 718, 632, 537, 427, 411, 373, 255, 216, 154, 132, 84, 80, 63, 49, -45]}, "positions_Å": {"the approximate top": "Hf55 4.21 4.82 16.81; Hf71 7.51 6.63 15.34; Hf73 7.60 11.02 15.24; O100 7.06 7.20 17.36; H101 6.33 6.67 17.81; O103 5.12 5.73 18.42; H104 5.58 5.15 19.05; Ge106 7.71 8.67 18.38; H107 6.40 9.29 18.79; H108 8.50 8.07 19.53; H109 8.57 9.25 17.29; Ge110 8.26 11.96 18.56; H111 9.38 13.07 18.63; H112 7.04 12.98 18.75; H113 8.18 12.16 16.93", "the surface after the step": "Hf55 4.20 4.81 16.86; Hf71 7.48 6.65 15.39; O100 7.11 7.29 17.26; H101 5.78 6.23 18.27; O103 5.09 5.57 18.43; Ge106 8.26 8.01 18.40; H107 9.15 6.93 18.98; H108 9.10 9.07 17.66; H109 7.43 8.69 19.49"}, "notes_on_the_results": {"doubts": ["A stretch of that way, between two like minima, has no located saddle, and a higher one may lie there."]}}, {"sort": "loss of a proton from its Ge–H to the face's O", "equation": "Ge₂H₆ → Ge₂H₅* + H*, with the H going to the face's O", "reacting_bonds": {"where_the_path's_search_began": "with the molecule's H brought to an OH bonded to one Hf, and its Ge to a Hf atom bonded to six O", "bonds_to_form": ["H107–O100", "Ge106–Hf73"], "bonds_to_break": ["Ge106–H107"]}, "outcome": "Two saddles were found on the path. The product has a lower form, which a learned potential found and DFT relaxed, and the way to it wasn't calculated. The reaction energy is that form's.", "doubts": ["Some of these results are doubtful; see the notes after them."], "values": [{"quantity": "barrier, from the bound molecule to the highest saddle", "eV": {"r²SCAN+rVV10": 0.65, "HSE06-D3(BJ)": 0.66, "optB88-vdW": 0.72, "rev-vdW-DF2": 0.64, "ωB97M-V": 0.84}, "agreement": "The slab's 5 methods with dispersion span 0.20 eV, or 31% of r²SCAN+rVV10's value."}, {"quantity": "energy of the highest saddle, from the reactants apart", "eV": {"r²SCAN+rVV10": 0.03, "HSE06-D3(BJ)": -0.16, "optB88-vdW": 0.03, "rev-vdW-DF2": 0.14, "ωB97M-V": 0.16}, "agreement": "The slab's 5 methods with dispersion disagree on the sign, and span 0.32 eV."}, {"quantity": "reaction energy with all the products on the surface, from the reactants apart", "eV": {"r²SCAN+rVV10": -0.27, "HSE06-D3(BJ)": -0.56, "optB88-vdW": -0.22, "rev-vdW-DF2": -0.1, "ωB97M-V": -0.28}, "agreement": "The slab's 5 methods with dispersion agree on the sign, and span 0.46 eV, or 170% of r²SCAN+rVV10's value."}], "states": [{"state": "saddle 2", "is": "a saddle", "energy_eV": 0.03, "lengths_Å": {"H107–O100": 0.99, "Ge106–Hf73": 3.15, "Ge106–H107": 2.42}, "angles_deg": {"Ge106–H107–O100": 170, "H107–Ge106–Hf73": 79}, "imaginary_wavenumber_per_cm": 40, "bonded_neighbours_Å": {"Hf73": "O59 2.00, O63 2.08, O76 2.09, O77 2.13, O66 2.27, O67 2.32, Ge106 3.15", "O100": "H107 0.99, H101 1.02, Hf71 2.15", "Ge106": "H109 1.56, H108 1.56, Ge110 2.47, Hf73 3.15", "H107": "O100 0.99"}, "bader_charges_e": {"Hf73": 2.66, "O100": -1.3, "Ge106": 0.32, "H107": 0.58, "sum over the atoms from the gas": -0.09}, "gap_eV": {"r²SCAN+rVV10": 3.44, "HSE06-D3(BJ)": 4.08}, "dipole_e_Å": 0.28, "other_bonds_since_the_reactants": "Hf24–O51 formed, and O51–Hf55 parted"}, {"state": "the settled product", "bonded_neighbours_Å": {"Hf73": "O59 2.03, O63 2.06, O76 2.07, O77 2.15, O66 2.23, O67 2.30, Ge106 2.91", "O100": "H107 0.96, Hf71 2.08", "Ge106": "H109 1.55, H108 1.58, Ge110 2.41, Hf73 2.91", "H107": "O100 0.96"}, "bader_charges_e": {"Hf73": 2.63, "O100": -1.27, "Ge106": 0.39, "H107": 0.58}, "gap_eV": {"r²SCAN+rVV10": 3.68, "HSE06-D3(BJ)": 4.32}, "dipole_e_Å": 0.39}], "notes_on_the_results": {"doubts": ["By saddle 2, Hf24–O51 formed too. The energies include that."]}}, {"sort": "scission of its Ge–GeH₃ bond", "equation": "Ge₂H₆ → GeH₃* + GeH₃*", "reacting_bonds": {"where_the_path's_search_began": "with the molecule's Ge brought to an OH bonded to one Hf, and its Ge to a Hf atom bonded to six O", "bonds_to_form": ["Ge106–O100", "Ge110–Hf73"], "bonds_to_break": ["Ge106–Ge110"]}, "outcome": "Two saddles were found on the path. The product has a lower form, which a learned potential found and DFT relaxed, and the way to it wasn't calculated. The reaction energy is that form's.", "doubts": ["Some of these results are doubtful; see the notes after them."], "values": [{"quantity": "barrier, from the bound molecule to the highest saddle", "eV": {"r²SCAN+rVV10": 1.1, "HSE06-D3(BJ)": 1.09, "optB88-vdW": 1.06, "rev-vdW-DF2": 1.04, "ωB97M-V": 1.11}, "agreement": "The slab's 5 methods with dispersion span 0.07 eV, or 6% of r²SCAN+rVV10's value."}, {"quantity": "energy of the highest saddle, from the reactants apart", "eV": {"r²SCAN+rVV10": 0.47, "HSE06-D3(BJ)": 0.27, "optB88-vdW": 0.37, "rev-vdW-DF2": 0.53, "ωB97M-V": 0.43}, "agreement": "The slab's 5 methods with dispersion agree on the sign, and span 0.26 eV, or 55% of r²SCAN+rVV10's value."}, {"quantity": "reaction energy with all the products on the surface, from the reactants apart", "eV": {"r²SCAN+rVV10": -0.02, "HSE06-D3(BJ)": -0.22, "optB88-vdW": -0.05, "rev-vdW-DF2": 0.12, "ωB97M-V": -0.08}, "agreement": "The slab's 5 methods with dispersion disagree on the sign, and span 0.34 eV."}], "notes": ["Where two minima follow each other on the path, the saddle between them wasn't located. They can differ in conformation or in bonding."], "states": [{"state": "saddle 2", "is": "a saddle", "energy_eV": 0.47, "lengths_Å": {"Ge106–O100": 1.82, "Ge110–Hf73": 3.36, "Ge106–Ge110": 4.69}, "angles_deg": {"Ge110–Ge106–O100": 119, "Ge106–Ge110–Hf73": 66}, "imaginary_wavenumber_per_cm": 71, "bonded_neighbours_Å": {"Hf73": "O59 2.02, O76 2.06, O63 2.07, O77 2.12, O66 2.21, O67 2.40, H111 2.17, Ge110 3.36", "O100": "H101 1.05, Ge106 1.82, Hf71 2.16", "Ge106": "H109 1.51, H107 1.52, H108 1.52, O100 1.82", "Ge110": "H113 1.60, H111 1.61, H112 1.62, Hf73 3.36"}, "bader_charges_e": {"Hf73": 2.68, "O100": -1.32, "Ge106": 1.62, "Ge110": 0.61, "sum over the atoms from the gas": -0.05}, "gap_eV": {"r²SCAN+rVV10": 3.04, "HSE06-D3(BJ)": 3.67}, "dipole_e_Å": 0.38, "other_bonds_since_the_reactants": "Hf73–H111 formed"}, {"state": "the settled product", "bonded_neighbours_Å": {"Hf73": "O59 2.04, O76 2.06, O63 2.06, O77 2.14, O66 2.22, O67 2.39, Ge110 2.91", "O100": "H101 1.05, Ge106 1.82, Hf71 2.16", "Ge106": "H108 1.52, H109 1.52, H107 1.52, O100 1.82", "Ge110": "H111 1.56, H113 1.58, H112 1.59, Hf73 2.91"}, "bader_charges_e": {"Hf73": 2.63, "O100": -1.32, "Ge106": 1.62, "Ge110": 0.57}, "gap_eV": {"r²SCAN+rVV10": 3.34, "HSE06-D3(BJ)": 4.02}, "dipole_e_Å": 0.43}], "notes_on_the_results": {"doubts": ["Another proposed path, which might be lower, came to nothing in DFT. A fragment took another site first."]}}, {"sort": "scission of its Ge–H bond", "equation": "Ge₂H₆ → GeH₂(GeH₃)* + H*", "reacting_bonds": {"where_the_path's_search_began": "with the molecule's Ge brought to an OH bonded to two Hf, and its H to a Hf atom bonded to six O, across the bond between those", "bonds_to_form": ["Ge106–O77", "H107–Hf73"], "bonds_to_break": ["Ge106–H107"], "bonds_free_to_break_or_stay": ["O77–Hf73"]}, "outcome": "One saddle was found on the path.", "doubts": ["Some of these results are doubtful; see the notes after them."], "values": [{"quantity": "barrier, from the bound molecule to the highest saddle", "eV": {"r²SCAN+rVV10": 1.44, "HSE06-D3(BJ)": 1.52, "optB88-vdW": 1.48, "rev-vdW-DF2": 1.44, "ωB97M-V": 1.53}, "agreement": "The slab's 5 methods with dispersion span 0.09 eV, or 6% of r²SCAN+rVV10's value."}, {"quantity": "energy of the highest saddle, from the reactants apart", "eV": {"r²SCAN+rVV10": 0.81, "HSE06-D3(BJ)": 0.7, "optB88-vdW": 0.79, "rev-vdW-DF2": 0.94, "ωB97M-V": 0.85}, "agreement": "The slab's 5 methods with dispersion agree on the sign, and span 0.24 eV, or 30% of r²SCAN+rVV10's value."}, {"quantity": "reaction energy with all the products on the surface, from the reactants apart", "eV": {"r²SCAN+rVV10": 0.78, "HSE06-D3(BJ)": 0.69, "optB88-vdW": 0.77, "rev-vdW-DF2": 0.94, "ωB97M-V": 0.74}, "agreement": "The slab's 5 methods with dispersion agree on the sign, and span 0.25 eV, or 32% of r²SCAN+rVV10's value."}], "states": [{"state": "the saddle", "is": "a saddle", "energy_eV": 0.81, "lengths_Å": {"Ge106–O77": 1.94, "H107–Hf73": 1.99, "Ge106–H107": 2.05, "O77–Hf73": 2.29}, "angles_deg": {"H107–Ge106–O77": 71, "Hf73–O77–Ge106": 104, "Ge106–H107–Hf73": 111, "O77–Hf73–H107": 65}, "imaginary_wavenumber_per_cm": 36, "bonded_neighbours_Å": {"Hf73": "H107 1.99, O59 2.03, O63 2.04, O76 2.05, O66 2.23, O67 2.28, O77 2.29", "O77": "H105 0.97, Ge106 1.94, Hf73 2.29, Hf74 2.46", "Ge106": "H108 1.53, H109 1.56, O77 1.94, Ge110 2.40", "H107": "Hf73 1.99"}, "bader_charges_e": {"Hf73": 2.64, "O77": -1.3, "Ge106": 1.24, "H107": -0.57, "sum over the atoms from the gas": 0.03}, "gap_eV": {"r²SCAN+rVV10": 4.25, "HSE06-D3(BJ)": 5.01}, "dipole_e_Å": 0.45, "other_bonds_since_the_reactants": "O51–Hf55 parted"}, {"state": "the path's end", "is": "a minimum", "energy_eV": 0.78, "lengths_Å": {"Ge106–O77": 1.88, "H107–Hf73": 1.95, "Ge106–H107": 2.55, "O77–Hf73": 2.3}, "bonded_neighbours_Å": {"Hf73": "H107 1.95, O63 2.04, O76 2.05, O59 2.06, O66 2.25, O67 2.30, O77 2.30", "O77": "H105 0.97, Ge106 1.88, Hf73 2.30, Hf74 2.51", "Ge106": "H108 1.53, H109 1.54, O77 1.88, Ge110 2.39", "H107": "Hf73 1.95"}, "bader_charges_e": {"Hf73": 2.63, "O77": -1.29, "Ge106": 1.24, "H107": -0.6, "sum over the atoms from the gas": 0.06}, "gap_eV": {"r²SCAN+rVV10": 4.33, "HSE06-D3(BJ)": 5.14}, "dipole_e_Å": 0.5, "other_bonds_since_the_reactants": "Hf24–O51 formed, and O51–Hf55 parted"}], "notes_on_the_results": {"doubts": ["Its product is only a shoulder just past the saddle, and no settled form of it was found.", "By the saddle, O51–Hf55 parted too. The energies include that.", "By the path's end, Hf24–O51 formed too. The energies include that."]}}], "other_sorts_that_were_searched": [{"sort": "exchange of its H with the face's O–H", "equation": "O–H* + Ge₂H₆ → O–GeH₂(GeH₃)* + H₂", "outcome": "The potential ranked it behind those above, so DFT didn't follow it."}], "rates": {"about": "Rates are by transition-state theory, from each named method's energies on r²SCAN+rVV10's structures, with a value for each temperature. The spread is the range of the methods' logarithms. rev-vdW-DF2 and optB88-vdW are close kin, so their agreement shows little. Gases are ideal, with their translation, rigid rotation, symmetry number and spin. Calculated vibrations are r²SCAN+rVV10's harmonic ones, of the whole molecule and of the surface's light atoms that it engages. A small imaginary one counts as real, and any under 50 cm⁻¹ is raised to that. Estimated vibrations come from a rule of ours, which turns a gas's rigid motions into soft vibrations and is fitted to calculated ones, so their prefactors are only typical ones. On 919 calculated states, most of them outside that fit, it misses the free energy's thermal part by 12% on average (about 13-fold in a rate at 280 °C), and by far more with bulky ligands, so it's shifted to match a like calculated state where there is one. Every site is taken to cover 0.2 nm², to match the calculated one, to ignore its neighbours and to trap each molecule that strikes it while it's empty. Desorption follows from that by detailed balance. “At once” marks a constant over kT/h, about 10¹³ s⁻¹, where this theory fails and no spread is given. A reaction's rate is how fast an unreacted site is converted for good, if that were its only reaction. A product can fall back until its by-product leaves, or until a further step uses it up, which is assumed to take a second. Only the time that a site spends unreacted is counted, so a rate can exceed that step's. The rate includes the wait for a molecule, so it can't exceed the collisions, and methods that all reach that limit may still differ on the barrier. Tunnelling, other conformers and a weakly bound molecule's free gliding are left out, so the spread isn't the whole error. These are single steps on an ideal face, and not rates of growth.", "celsius": [150, 250, 350, 450], "gas_pressure_Pa": 10, "log10_collisions_with_a_site_per_second": [4.3, 4.3, 4.2, 4.2], "the_whole_molecule": {"vibrations": "calculated", "entropy_of_adsorption_J_per_mol_K_at_250_C_and_1_bar": -141, "desorption": {"log10_prefactor_per_second_at_250_C": 15.4, "arrhenius_activation_energy_eV_at_250_C": {"r²SCAN+rVV10": 0.52, "rev-vdW-DF2": 0.39, "optB88-vdW": 0.58, "HSE06-D3(BJ)": 0.71, "ωB97M-V": 0.58}, "log10_rate_constant_per_second": {"r²SCAN+rVV10": [9.3, 10.5, 11.3, 11.8], "rev-vdW-DF2": [10.7, 11.7, 12.2, 12.6], "optB88-vdW": [8.5, 9.9, 10.7, 11.3], "HSE06-D3(BJ)": [6.9, 8.6, 9.6, 10.4], "ωB97M-V": [8.6, 9.9, 10.8, 11.4], "spread": [3.8, 3.1, 2.6, 2.2]}}, "log10_share_of_sites_taken_if_it_did_not_react": {"r²SCAN+rVV10": [-5.0, -6.2, -7.0, -7.6], "rev-vdW-DF2": [-6.4, -7.4, -8.0, -8.4], "optB88-vdW": [-4.2, -5.6, -6.5, -7.1], "HSE06-D3(BJ)": [-2.6, -4.3, -5.4, -6.2], "ωB97M-V": [-4.2, -5.6, -6.5, -7.2], "spread": [3.8, 3.1, 2.6, 2.2]}}, "reactions": [{"equation": "O–H* + Ge₂H₆ → O–GeH₃* + GeH₄", "note": "An approximate top stands in for its transition state, so its rate is rough.", "vibrations": "calculated", "over_its_transition_state_from_the_bound_molecule": {"log10_prefactor_per_second_at_250_C": 10.9, "arrhenius_activation_energy_eV_at_250_C": {"r²SCAN+rVV10": 1.01, "rev-vdW-DF2": 0.95, "optB88-vdW": 0.97, "HSE06-D3(BJ)": 1.02, "ωB97M-V": 1.05}, "log10_rate_constant_per_second": {"r²SCAN+rVV10": [-1.2, 1.1, 2.7, 3.8], "rev-vdW-DF2": [-0.4, 1.8, 3.2, 4.3], "optB88-vdW": [-0.7, 1.5, 3.0, 4.1], "HSE06-D3(BJ)": [-1.3, 1.1, 2.6, 3.8], "ωB97M-V": [-1.7, 0.7, 2.4, 3.5], "spread": [1.3, 1.1, 0.8, 0.8]}}, "log10_reverse_rate_constant_per_second": {"r²SCAN+rVV10": [0.3, 2.3, 3.6, 4.6], "rev-vdW-DF2": [1.6, 3.3, 4.5, 5.4], "optB88-vdW": [0.9, 2.8, 4.1, 5.0], "HSE06-D3(BJ)": [0.9, 2.8, 4.1, 5.0], "ωB97M-V": [-0.4, 1.7, 3.2, 4.2], "spread": [2.0, 1.6, 1.3, 1.2]}, "desorption_of_its_by_product": {"log10_prefactor_per_second_at_250_C": 14.0, "arrhenius_activation_energy_eV_at_250_C": {"r²SCAN+rVV10": 0.32, "rev-vdW-DF2": 0.23, "optB88-vdW": 0.37, "HSE06-D3(BJ)": 0.45, "ωB97M-V": 0.39}, "log10_rate_constant_per_second": {"r²SCAN+rVV10": [10.2, 10.9, 11.4, 11.8], "rev-vdW-DF2": [11.2, 11.8, 12.1, 12.3], "optB88-vdW": [9.6, 10.5, 11.0, 11.4], "HSE06-D3(BJ)": [8.7, 9.7, 10.4, 10.9], "ωB97M-V": [9.4, 10.3, 10.9, 11.3], "spread": [2.5, 2.1, 1.7, 1.4]}}, "log10_chance_that_a_colliding_molecule_reacts_before_it_leaves": {"r²SCAN+rVV10": [-10.4, -9.3, -8.6, -8.0], "rev-vdW-DF2": [-11.1, -9.9, -9.0, -8.4], "optB88-vdW": [-9.2, -8.3, -7.7, -7.2], "HSE06-D3(BJ)": [-8.2, -7.5, -7.0, -6.6], "ωB97M-V": [-10.2, -9.1, -8.4, -7.8], "spread": [2.9, 2.4, 2.0, 1.8]}, "log10_rate_per_site_per_second_if_it_were_the_only_reaction": {"r²SCAN+rVV10": [-6.1, -5.1, -4.3, -3.8], "rev-vdW-DF2": [-6.8, -5.6, -4.8, -4.2], "optB88-vdW": [-4.9, -4.1, -3.5, -3.0], "HSE06-D3(BJ)": [-3.9, -3.2, -2.8, -2.4], "ωB97M-V": [-5.9, -4.9, -4.2, -3.6], "spread": [2.9, 2.4, 2.0, 1.8]}}, {"equation": "Ge₂H₆ → Ge₂H₅* + H*, with the H going to the face's O", "note": "By r²SCAN+rVV10 at 150 °C its product mostly falls back, so its rate rests on the assumed further step, and would be higher if that is quicker.", "vibrations": "calculated and estimated", "over_its_transition_state_from_the_bound_molecule": {"log10_prefactor_per_second_at_250_C": 11.6, "log10_rate_constant_per_second": {"r²SCAN+rVV10": [3.8, 5.3, 6.3, 7.0], "rev-vdW-DF2": [3.8, 5.3, 6.3, 7.1], "optB88-vdW": [2.9, 4.6, 5.7, 6.5], "HSE06-D3(BJ)": [3.6, 5.2, 6.2, 6.9], "ωB97M-V": [1.5, 3.4, 4.7, 5.7], "spread": [2.3, 1.9, 1.6, 1.4]}}, "log10_rate_per_site_per_second_if_it_were_the_only_reaction": {"r²SCAN+rVV10": [-10.5, -11.0, -11.3, -11.6], "rev-vdW-DF2": [-12.5, -12.7, -12.7, -12.8], "optB88-vdW": [-11.1, -11.5, -11.7, -11.9], "HSE06-D3(BJ)": [-7.1, -8.2, -9.0, -9.6], "ωB97M-V": [-10.4, -10.9, -11.3, -11.5], "spread": [5.4, 4.5, 3.7, 3.2]}}, {"equation": "Ge₂H₆ → GeH₃* + GeH₃*", "note": "By r²SCAN+rVV10 at 150 °C its product mostly falls back, so its rate rests on the assumed further step, and would be higher if that is quicker.", "vibrations": "calculated and estimated", "over_its_transition_state_from_the_bound_molecule": {"log10_prefactor_per_second_at_250_C": 11.6, "log10_rate_constant_per_second": {"r²SCAN+rVV10": [-1.6, 1.0, 2.7, 3.9], "rev-vdW-DF2": [-0.8, 1.5, 3.2, 4.3], "optB88-vdW": [-1.1, 1.3, 3.0, 4.2], "HSE06-D3(BJ)": [-1.5, 1.0, 2.7, 3.9], "ωB97M-V": [-1.8, 0.8, 2.5, 3.8], "spread": [1.0, 0.7, 0.7, 0.5]}}, "log10_rate_per_site_per_second_if_it_were_the_only_reaction": {"r²SCAN+rVV10": [-13.4, -13.4, -13.3, -13.3], "rev-vdW-DF2": [-15.1, -14.7, -14.5, -14.3], "optB88-vdW": [-13.2, -13.2, -13.2, -13.2], "HSE06-D3(BJ)": [-11.1, -11.5, -11.8, -12.0], "ωB97M-V": [-12.8, -12.9, -12.9, -12.9], "spread": [4.0, 3.2, 2.7, 2.3]}}, {"equation": "Ge₂H₆ → GeH₂(GeH₃)* + H*", "note": "By r²SCAN+rVV10 at 150 °C its product mostly falls back, so its rate rests on the assumed further step, and would be higher if that is quicker.", "vibrations": "calculated and estimated", "over_its_transition_state_from_the_bound_molecule": {"log10_prefactor_per_second_at_250_C": 11.6, "log10_rate_constant_per_second": {"r²SCAN+rVV10": [-5.0, -1.8, 0.3, 1.9], "rev-vdW-DF2": [-5.1, -1.9, 0.3, 1.8], "optB88-vdW": [-5.4, -2.2, 0.0, 1.6], "HSE06-D3(BJ)": [-6.0, -2.6, -0.4, 1.3], "ωB97M-V": [-6.1, -2.7, -0.4, 1.2], "spread": [1.1, 0.9, 0.7, 0.7]}}, "log10_rate_per_site_per_second_if_it_were_the_only_reaction": {"r²SCAN+rVV10": [-22.5, -20.7, -19.5, -18.6], "rev-vdW-DF2": [-24.4, -22.2, -20.8, -19.7], "optB88-vdW": [-22.4, -20.6, -19.4, -18.5], "HSE06-D3(BJ)": [-21.4, -19.8, -18.7, -18.0], "ωB97M-V": [-22.0, -20.3, -19.1, -18.3], "spread": [3.0, 2.4, 2.1, 1.7]}}]}, "run_times": ["placing of the adsorbate's starts, by geometry alone: 2 s on 4 vCPUs (AMD EPYC).", "relaxations with a learned potential, and not DFT, 2 runs (113 atoms): 4 to 51 s each on one shared H100.", "anneals by molecular dynamics, and relaxations with a learned potential, and not DFT, 5 runs (108 to 113 atoms): 32 to 82 s each on one shared H100.", "search for poses with the learned potential PET-MAD-S 1.6.0 and D3 (113 atoms): 1,647 s on 16 vCPUs (AMD EPYC).", "r²SCAN+rVV10 relaxation, with the learned potential PET-MAD choosing the steps, 17 runs (105 to 113 atoms): 46 to 262 s each on 16 vCPUs (AMD EPYC, Intel Xeon).", "r²SCAN+rVV10 single point, with a search for lower electronic states, 33 runs (105 to 113 atoms): 84 to 414 s each on 16 vCPUs (AMD EPYC, Intel Xeon).", "r²SCAN+rVV10 relaxation of a molecule in the DFT code, with the learned potential PET-MAD choosing the steps, 2 runs (5 to 8 atoms): 31 to 65 s each on 8 vCPUs (AMD EPYC, Intel Xeon).", "r²SCAN+rVV10 single point of a molecule in the DFT code, with a search for lower electronic states, 2 runs (5 to 8 atoms): 30 to 40 s each on 8 vCPUs (AMD EPYC).", "search for the step's paths with the learned potential PET-MAD and D3(BJ), 5 runs (113 atoms): 5,239 to 8,329 s each on 16 vCPUs (AMD EPYC).", "first guesses at the step's saddles with the learned potential PET-MAD and D3(BJ), 5 runs (113 atoms): 396 to 544 s each on 16 vCPUs (AMD EPYC).", "searches for saddles and their ends with a learned potential, and not DFT, 15 runs (113 atoms): 29 to 434 s each on one shared H100.", "turning groups about their bonds, with no energies, 5 runs: 2 to 4 s each on 4 vCPUs (AMD EPYC).", "checks of the proposed structures with the learned potential PET-MAD and D3(BJ), 5 runs (113 atoms): 129 to 494 s each on 8 vCPUs (AMD EPYC, Intel Xeon).", "r²SCAN+rVV10 search for saddles and their ends in the DFT code, with the learned potential PET-MAD choosing the steps, 4 runs (113 atoms): 751 to 3,669 s each on 32 vCPUs (AMD EPYC, Intel Xeon).", "rev-vdW-DF2 single point, with a search for lower electronic states, 5 runs (105 to 113 atoms): 45 to 311 s each on 16 vCPUs (AMD EPYC, Intel Xeon).", "optB88-vdW single point, with a search for lower electronic states, 5 runs (105 to 113 atoms): 53 to 170 s each on 16 vCPUs (AMD EPYC, Intel Xeon).", "HSE06-D3(BJ) single point, with a search for lower electronic states, 4 runs (113 atoms): 414 to 1,225 s each on 16 vCPUs (AMD EPYC, Intel Xeon).", "ωB97M-V single point, with a search for lower electronic states, 4 runs (113 atoms): 1,846 to 4,374 s each on 16 vCPUs (Intel Xeon).", "rev-vdW-DF2 single point of a molecule in the DFT code, with a search for lower electronic states, 2 runs (5 to 8 atoms): 25 to 29 s each on 8 vCPUs (AMD EPYC).", "optB88-vdW single point of a molecule in the DFT code, with a search for lower electronic states, 2 runs (5 to 8 atoms): 25 to 40 s each on 8 vCPUs (AMD EPYC).", "HSE06-D3(BJ) single point of a molecule in the DFT code, with a search for lower electronic states, 2 runs (5 to 8 atoms): 37 to 50 s each on 8 vCPUs (AMD EPYC).", "ωB97M-V single point of a molecule in the DFT code, with a search for lower electronic states, 2 runs (5 to 8 atoms): 83 to 110 s each on 8 vCPUs (AMD EPYC).", "HSE06-D3(BJ) single point, with a search for lower electronic states (105 atoms): 22 s on one H200.", "ωB97M-V single point, with a search for lower electronic states (105 atoms): 43 s on one H200.", "rev-vdW-DF2 single points on 4 structures in the DFT code, with a search for lower electronic states, 2 runs (113 atoms): 256 to 659 s each on 16 vCPUs (AMD EPYC, Intel Xeon).", "optB88-vdW single points on 4 structures in the DFT code, with a search for lower electronic states, 2 runs (113 atoms): 600 to 681 s each on 16 vCPUs (Intel Xeon).", "HSE06-D3(BJ) single points on 4 structures in the DFT code, with a search for lower electronic states, 2 runs (113 atoms): 2,088 to 4,851 s each on 16 vCPUs (AMD EPYC, Intel Xeon).", "ωB97M-V single points on 4 structures in the DFT code, with a search for lower electronic states, 2 runs (113 atoms): 18,097 to 21,882 s each on 16 vCPUs (Intel Xeon).", "rev-vdW-DF2 single points on 5 structures in the DFT code, with a search for lower electronic states (113 atoms): 325 s on 16 vCPUs (Intel Xeon).", "optB88-vdW single points on 5 structures in the DFT code, with a search for lower electronic states (113 atoms): 469 s on 16 vCPUs (Intel Xeon).", "HSE06-D3(BJ) single points on 5 structures in the DFT code, with a search for lower electronic states (113 atoms): 6,471 s on 16 vCPUs (Intel Xeon).", "ωB97M-V single points on 5 structures in the DFT code, with a search for lower electronic states (113 atoms): 6,797 s on 16 vCPUs (AMD EPYC).", "rev-vdW-DF2 single points on 3 structures in the DFT code, with a search for lower electronic states (113 atoms): 609 s on 16 vCPUs (Intel Xeon).", "optB88-vdW single points on 3 structures in the DFT code, with a search for lower electronic states (113 atoms): 780 s on 16 vCPUs (Intel Xeon).", "HSE06-D3(BJ) single points on 3 structures in the DFT code, with a search for lower electronic states (113 atoms): 1,709 s on 16 vCPUs (Intel Xeon).", "ωB97M-V single points on 3 structures in the DFT code, with a search for lower electronic states (113 atoms): 8,688 s on 16 vCPUs (Intel Xeon).", "r²SCAN+rVV10 force constants by finite differences in the DFT code, 9 runs (105 to 113 atoms): 181 to 2,293 s each on 16 vCPUs (AMD EPYC, Intel Xeon).", "r²SCAN+rVV10 force constants by finite differences in the DFT code, 2 runs (5 to 8 atoms): 135 to 189 s each on 8 vCPUs (AMD EPYC, Intel Xeon)."]}